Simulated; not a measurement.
{"formula": "La2InTe", "space_group": "Pmmm", "property": "orbital make-up of the electronic states", "method": {"name": "r²SCAN+rVV10, with Löwdin's projections of the states", "program": "our DFT code", "known_error": "In our tests on 61 crystals, our DFT code and VASP agreed within 0.05 eV on a centre and 1 point on a share nine times in ten, but another choice of orbitals often changes a share by 10 to 60% of itself, and typically moves a centre by 0.1 eV, or by 0.3 for an early metal's d and 0.7 for a metal's p."}, "notes": ["Our DFT code projects the states on free atoms' orbitals, made orthogonal by Löwdin's method, and our own script averages over energy, so counts and shares are approximate.", "A shell's centre is the mean energy of the middle 80% of its filled states, over all its element's atoms, and its marks are the means around their 10% and 90% points. Its count includes its share of the bonds, so a formally empty shell has one too.", "Energies are from the Fermi level, and states are counted down to −12 eV, or −17 for La 5d, In 5s, In 5p, Te 5s and Te 5p. A shell may have gaps between its marks, so its centre is a mean and needn't be a level. Weight in a distant band can pull a mark far out, and the centre too.", "Densities of states are of both spins, and are converged to about 5%, except beside narrow peaks and in dips. Those at the Fermi level are averaged over about 0.1 eV, so beside a steep edge they take in its tail.", "The rest of the states lies in shells that aren't named, such as most elements' outer s, or in no orbital, as between the atoms. Most metals' empty p shells aren't projected on, so their neighbours' counts and shares take in part of that weight.", "The d shell of La is wide enough to take in part of the neighbours' states, so its weight in the filled states and at the Fermi level can be too high.", "The f shell of La is empty in the free atom, so its count is mixed in from other states, and its weight in the filled states and at the Fermi level depends much on the projection.", "These states are calculated without spin–orbit coupling, which would split In 5p and Te 5p."], "structure": {"cell": {"a": 4.402, "b": 4.8, "c": 6.513}, "sites": [["La", "1a", 0, 0, 0], ["La", "1h", 0.5, 0.5, 0.5], ["In", "1c", 0, 0, 0.5], ["Te", "1f", 0.5, 0.5, 0]], "relaxed_in": "r²SCAN+rVV10", "starting_structure": "a calculated one from the Alexandria database"}, "values": {"filled_shells": {"La 5d": {"electrons_per_atom": 2.1, "centre_eV": -1.84, "lower_mark_eV": null, "upper_mark_eV": -0.2}, "La 4f": {"electrons_per_atom": 0.1, "centre_eV": -1.63, "lower_mark_eV": -4.2, "upper_mark_eV": -0.2}, "In 5s": {"electrons_per_atom": 1.3, "centre_eV": -4.95, "lower_mark_eV": -5.5, "upper_mark_eV": -3.7}, "In 5p": {"electrons_per_atom": 2.1, "centre_eV": -0.74, "lower_mark_eV": -2.2, "upper_mark_eV": -0.2}, "Te 5s": {"electrons_per_atom": 1.6, "centre_eV": -11.57, "lower_mark_eV": -11.8, "upper_mark_eV": -11.3}, "Te 5p": {"electrons_per_atom": 4.4, "centre_eV": -3.3, "lower_mark_eV": -4.0, "upper_mark_eV": -2.6}}, "states_at_the_fermi_level_per_eV_per_atom": 0.69, "mean_states_per_eV_per_atom_in_ranges_from_the_fermi_level": {"−1.5 to 0 eV": 0.82, "−0.3 to 0 eV": 0.82, "0 to 0.3 eV": 0.62, "0 to 1.5 eV": 0.67}, "shares_at_the_fermi_level_percent": {"La 5d": 53, "In 5p": 35, "La 4f": 6, "Te 5p": 2, "the rest": 3}, "states_at_the_fermi_level_per_eV_per_atom_of_its_element": {"La 5d": 0.73, "La 4f": 0.085, "In 5s": 0.01, "In 5p": 0.97, "Te 5s": 0.002, "Te 5p": 0.052}}, "ground_state": {"method": "r²SCAN+rVV10", "program": "our DFT code", "energy_above_hull_meV_per_atom": 102, "magnetic_order": "none"}, "notes_on_the_results": {"notes": ["Part of La 5d lies far down, among the s bands, which pull its lower mark down to −6.0 eV, so that isn't given as a value.", "Within 1.5 eV of the Fermi level the density of states, per eV and atom and averaged over about 0.1 eV, is highest (1.55) at the upper end of that range. Within 1.5 eV of the Fermi level it is lowest (0.20) at the lower end of that range.", "The remaining notes are on the crystal's structure and ground state.", "Another structure of this formula, one from Alexandria in space group Cmcm, lies 93 meV per atom below the crystal."]}, "run_times": {"this_property": ["Our DFT code, r²SCAN+rVV10 single point with density of states (4 atoms, 384 k-points, 2,100-point k-mesh for the density of states): 24 s on 16 vCPUs (Intel Xeon)."]}}